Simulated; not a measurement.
{"formula": "Na2MoF5", "space_group": "C2/c", "property": "band gap", "method": {"name": "HSE06, without phonons or spin–orbit coupling", "program": "dft", "known_error": "In our one test on a magnet of a 4d or 5d metal HSE06's gap was about 2 eV wider than the measured one, and in 44 magnetic insulators of 3d metals it missed by 0.7 eV on average."}, "notes": ["The least direct gap is taken within one spin.", "Excitations within a partly filled d shell can absorb light far below this gap.", "An atomic sphere holds only a third to three quarters of a 4d or 5d ion's spin.", "Coordinates of k are in the reciprocal axes of the conventional cell.", "The remaining notes are on the crystal's structure and ground state.", "The gap in r²SCAN+U may be too narrow, but a U on Mo or W can also open a gap in a crystal that is really a metal.", "r²SCAN+U can choose the wrong magnetic order, or give one to a crystal that really has none."], "caution": "The crystal's structure or ground state is in some doubt; see the notes after the results.", "values": {"band_gap_eV": 3.98, "gap_type": "indirect", "valence_top_at": "zone-boundary point k = (1, 0, 0)", "conduction_bottom_at": "zone-boundary point k = (0.5, 0.5, 0)", "least_direct_gap_eV": 4.02, "least_direct_gap_at": "zone-boundary point k = (0.5, 0.5, 0)", "sizes_of_the_largest_moments_within_atomic_spheres_μB": {"Mo": 1.72}}, "structure": {"cell": {"a": 11.608, "b": 5.635, "c": 7.592, "beta": 112.76}, "sites": [["Na", "8f", 0.1369, 0.4918, 0.2448], ["Mo", "4a", 0, 0, 0], ["F", "4e", 0, 0.8332, 0.25], ["F", "8f", 0.0709, 0.3182, 0.4552], ["F", "8f", 0.1738, 0.1405, 0.1415]], "relaxed_in": "r²SCAN+U (U = 2.7 eV on Mo)", "starting_structure": "a calculated one from the Alexandria database"}, "ground_state": {"method": "r²SCAN+U", "program": "dft", "energy_above_hull_meV_per_atom": 11, "band_gap_eV": 3.96, "magnetic_order": "ferromagnetic", "kind_of_order_is_decided_in_this_method": false}, "notes_on_the_results": {"notes": ["Both edges belong to the majority spin.", "The remaining notes are on the crystal's structure and ground state.", "The magnetic order is undecided, since the lowest states are too close to rank with confidence."]}, "run_times": {"this_property": ["HSE06 single point with band energies (16 atoms, 30 k-points, bands at 7 k-points, spin-polarised): 54 s on 16 vCPUs (Intel Xeon).", "PBEsol+U single point (16 atoms, 12 k-points, spin-polarised): 12 s on 4 vCPUs (Intel Xeon).", "HSE06 single point (16 atoms, 30 k-points, spin-polarised): 37 s on 16 vCPUs (Intel Xeon).", "Together these used 25 vCPU-minutes."]}}